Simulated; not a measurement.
{"material": "amorphous SiO₂/largely crystalline HfO₂ with an oxide layer of 75% Lu and 25% Sc", "family": "dipole layers between amorphous silica and largely crystalline hafnia", "design": {"dopant": "Sc", "codopant": "Lu", "share": 75}, "added_cations_1e14_per_cm2": {"Lu": 5.44, "Sc": 1.81}, "method": "Learned potentials made this structure. NEP89 quenched the two films, and PET-MAD relaxed them, and then, with every mass set to 25 u, melted the middle of the stack at 5000 K, held it at 3200 K for 4.5 ps, cooled it to 1400 K in 9 ps and then to 100 K, and relaxed it. r²SCAN at 500 eV (PAW, Γ point, dipole correction) then relaxed it for up to 12 steps, towards 0.12 eV/Å. Atoms tagged 0 stayed where the potentials put them, and those tagged 2 moved as one body. The undoped stacks' and crystalline oxides' values were calculated beforehand in the DFT code, with the same PAW files. A threshold shift is the vacuum step of a blank, which is the same stack with a layer of HfO₂, less this stack's.", "check_against_measurements": "This method missed its check: for six elements, differences between mean shifts were 0.32 V off, where 0.25 was allowed and predicting no change gives 0.44. That supports a large change's direction, and not its size. The other quantities are unchecked. No measured shift was compared for Lu. Measured with Sc alone, in other stacks: −0.05 V for a whole film of its oxide, with fixed charge taken out (Adachi et al., ECS Transactions 11(4), 157, 2007).", "limits": "There is no silicon channel, gate metal or fixed charge, and the layer was put at the interface by hand. The potentials have no explicit long-range electrostatics. PET-MAD's energies favour large dipoles more than r²SCAN's do, so it probably exaggerates differences between layers. The slab's free faces can set its gap. The melt's height is fixed by an assumed volume for each oxide, which the added thickness mostly repeats.", "note": "This is one small glass. Its step scatters from glass to glass by 0.6 to 1.2 V, depending on the layer, so only the mean of many is a prediction. A state's shares are as the DFT code divides it among the atoms, and another division would give other shares.", "zero_of_the_shifts": "The blank only adds HfO₂ to HfO₂, which should shift nothing, yet its vacuum step lies 0.26 ± 0.05 V from that of the stack with no layer, for an unknown cause. So the zero of these shifts is unsure by about that much, and those from the blank were mostly more negative than the measured ones. This layer's mean shift is negative from the blank and positive from the stack with no layer, so the calculation doesn't show which way it moves a threshold.", "threshold_shift_of_all_cells_V": {"mean": -0.256, "standard_error": 0.078, "cells": 124, "mean_from_the_stack_with_no_layer": 0.012}, "r2SCAN": {"vacuum_step_hafnia_less_silica_eV": -0.362, "slab_gap_eV": 4.151, "highest_filled_state_shares": {"O": 0.95, "Si": 0.0, "Hf": 0.05, "Lu": 0.0, "Sc": 0.0}, "lowest_empty_state_shares": {"O": 0.59, "Si": 0.06, "Hf": 0.1, "Lu": 0.24, "Sc": 0.01}, "threshold_shift_V": -1.053, "largest_force_left_eV_per_angstrom": 0.051, "dopants": {"Lu": {"effective_coordination_number": 5.22, "oxygen_bond_angstrom": 2.218, "share_of_its_oxygens_on_Si": 0.31, "share_of_its_oxygens_on_Hf": 0.77}, "Sc": {"effective_coordination_number": 5.32, "oxygen_bond_angstrom": 2.124, "share_of_its_oxygens_on_Si": 0.1, "share_of_its_oxygens_on_Hf": 0.9}}, "Si_O_Si_bridges": 45, "oxygens_on_one_Si": 6, "O_O_bonds": 0}, "structure_from_the_learned_potentials": {"cell_angstrom": [10.5, 10.5, 29.0], "elements": "O O O O O Si Si O Si Si Si O Si Si O O O Si O Si Si O O Si Si Si O O O O O Si O O O O O O O O Si O O O Si O O O O O O O O Si O O O Si Si O Si Si Si O Si O Si O O O O O Hf O O O Hf O Hf O O O O O O O Hf O O O Hf Hf O O O O Hf O O O O O O Hf Hf O Hf O Hf O O Hf O O Hf Hf O O Hf O Hf O Hf O Hf O Hf O O Hf O Hf O O Hf O O O O O O O Hf Hf O O Lu O O O Sc O Lu O O Lu O Lu O Lu O Lu O Sc", "tags": "10101100000011110010110100110001001100111010000101011100101101001011011021122222121211221221222121211111111222211122211221121112221212122121121111111111111111111111", "positions_angstrom": [[9.648, 7.453, 10.416], [6.463, 9.793, 5.281], [8.298, 6.026, 12.215], [7.145, 3.904, 5.662], [5.759, 5.282, 12.489], [9.334, 0.805, 9.04], [5.062, 9.721, 6.119], [4.737, 3.018, 6.205], [2.286, 0.317, 6.198], [1.471, 7.931, 7.467], [6.609, 5.971, 8.554], [3.157, 4.156, 7.935], [1.966, 5.615, 11.905], [9.54, 6.022, 11.185], [1.285, 8.163, 9.09], [4.559, 3.398, 13.39], [5.326, 6.929, 8.179], [5.747, 4.28, 6.396], [2.828, 6.982, 12.154], [3.699, 2.698, 7.394], [0.233, 8.656, 10.216], [4.895, 3.508, 10.738], [3.79, 0.089, 5.562], [5.601, 3.62, 12.2], [8.681, 3.822, 6.23], [6.807, 9.943, 8.548], [9.999, 10.034, 9.809], [3.509, 9.47, 12.482], [4.597, 8.189, 6.009], [6.177, 4.528, 7.947], [0.676, 4.201, 8.574], [3.998, 2.3, 10.144], [8.748, 3.639, 7.849], [8.982, 10.395, 5.342], [0.372, 5.852, 12.068], [6.748, 5.923, 10.14], [1.889, 9.407, 6.91], [8.011, 6.479, 7.833], [9.746, 2.198, 9.773], [7.69, 0.744, 9.034], [2.141, 4.144, 9.213], [4.516, 2.015, 8.613], [6.956, 2.804, 12.259], [9.978, 0.842, 7.558], [9.97, 1.032, 5.942], [5.452, 10.163, 7.658], [8.366, 7.775, 5.519], [2.436, 2.75, 9.99], [2.732, 6.909, 7.215], [0.98, 8.88, 11.699], [0.962, 0.732, 5.334], [1.696, 8.431, 14.135], [3.947, 1.129, 11.235], [2.31, 8.433, 12.659], [9.45, 2.54, 5.582], [2.49, 1.681, 7.072], [5.998, 10.318, 11.835], [7.912, 9.303, 5.86], [6.999, 9.103, 11.44], [6.764, 8.973, 9.831], [9.066, 6.73, 6.574], [6.784, 6.261, 11.71], [4.341, 6.862, 6.87], [4.889, 5.607, 5.965], [4.525, 0.197, 12.419], [9.337, 5.275, 5.892], [9.735, 3.682, 9.111], [8.342, 9.564, 12.166], [0.046, 7.358, 6.904], [2.305, 5.274, 10.356], [9.307, 4.767, 10.213], [7.828, 9.237, 7.494], [9.45, 9.434, 22.179], [9.241, 7.554, 17.84], [6.818, 8.389, 18.024], [0.062, 0.684, 21.9], [6.781, 7.684, 23.27], [5.63, 2.434, 23.709], [4.19, 2.432, 22.19], [2.822, 9.425, 23.652], [4.165, 4.08, 18.057], [0.377, 5.934, 23.715], [1.582, 1.558, 18.152], [5.63, 5.937, 23.709], [6.683, 3.738, 17.744], [5.019, 0.782, 13.83], [6.782, 4.184, 23.275], [2.82, 5.929, 23.663], [8.813, 9.451, 20.027], [0.063, 4.182, 21.903], [9.447, 2.434, 22.182], [7.978, 7.641, 19.481], [2.784, 0.682, 21.704], [5.31, 4.182, 21.894], [2.821, 2.424, 23.668], [9.046, 1.091, 17.903], [9.448, 5.934, 22.178], [9.28, 5.985, 19.977], [0.378, 2.431, 23.719], [9.225, 7.827, 14.709], [5.254, 4.534, 15.606], [3.97, 2.453, 20.057], [10.351, 5.404, 16.137], [2.132, 0.746, 16.466], [10.486, 5.952, 18.023], [2.594, 2.364, 15.363], [4.148, 5.425, 14.262], [5.311, 7.68, 21.884], [4.193, 5.93, 22.189], [2.787, 7.67, 21.704], [8.069, 2.438, 23.647], [3.114, 7.577, 19.424], [4.082, 9.246, 19.785], [1.544, 7.188, 18.295], [1.53, 7.679, 23.289], [1.528, 4.179, 23.295], [8.038, 4.184, 21.69], [10.148, 2.778, 16.168], [2.929, 4.09, 19.574], [8.037, 0.688, 21.69], [6.778, 0.685, 23.273], [6.688, 5.949, 19.309], [8.066, 7.967, 16.235], [8.069, 9.435, 23.64], [10.417, 2.598, 18.265], [4.409, 7.294, 14.775], [8.012, 0.801, 19.618], [2.785, 4.172, 21.711], [0.379, 9.432, 23.716], [4.194, 9.43, 22.181], [9.106, 4.274, 18.07], [1.53, 0.68, 23.291], [9.357, 0.855, 13.827], [0.066, 7.685, 21.895], [7.778, 4.3, 19.59], [5.63, 9.434, 23.703], [8.07, 5.938, 23.642], [6.284, 0.495, 18.754], [8.04, 7.682, 21.688], [3.8, 5.839, 20.084], [9.394, 2.455, 20.045], [5.308, 0.684, 21.888], [9.041, 0.963, 15.818], [5.342, 2.355, 18.581], [4.475, 1.243, 17.088], [2.327, 4.678, 13.158], [8.146, 4.2, 16.122], [7.391, 2.254, 15.24], [0.398, 10.5, 15.748], [6.342, 7.755, 12.043], [2.894, 7.63, 15.951], [1.12, 4.283, 18.763], [5.01, 9.564, 17.846], [7.204, 6.14, 16.272], [4.224, 7.297, 17.726], [7.357, 1.033, 13.257], [7.741, 9.921, 15.733], [10.126, 9.335, 13.724], [6.818, 2.566, 20.0], [4.888, 2.388, 15.274], [2.657, 5.558, 15.626], [1.263, 4.091, 15.101], [3.114, 9.515, 16.656], [5.533, 5.605, 17.439]]}, "structure_after_r2SCAN": {"cell_angstrom": [10.5, 10.5, 29.0], "elements": "O O O O O Si Si O Si Si Si O Si Si O O O Si O Si Si O O Si Si Si O O O O O Si O O O O O O O O Si O O O Si O O O O O O O O Si O O O Si Si O Si Si Si O Si O Si O O O O O Hf O O O Hf O Hf O O O O O O O Hf O O O Hf Hf O O O O Hf O O O O O O Hf Hf O Hf O Hf O O Hf O O Hf Hf O O Hf O Hf O Hf O Hf O Hf O O Hf O Hf O O Hf O O O O O O O Hf Hf O O Lu O O O Sc O Lu O O Lu O Lu O Lu O Lu O Sc", "tags": "10101100000011110010110100110001001100111010000101011100101101001011011021122222121211221221222121211111111222211122211221121112221212122121121111111111111111111111", "positions_angstrom": [[9.571, 7.48, 10.346], [6.463, 9.793, 5.281], [8.248, 6.058, 12.196], [7.145, 3.904, 5.662], [5.691, 5.314, 12.467], [9.329, 0.819, 9.04], [5.062, 9.721, 6.119], [4.737, 3.018, 6.205], [2.286, 0.317, 6.198], [1.471, 7.931, 7.467], [6.609, 5.971, 8.554], [3.157, 4.156, 7.935], [1.875, 5.603, 11.884], [9.468, 6.063, 11.141], [1.265, 8.164, 9.079], [4.42, 3.442, 13.325], [5.326, 6.929, 8.179], [5.747, 4.28, 6.396], [2.759, 6.935, 12.244], [3.699, 2.698, 7.394], [0.193, 8.656, 10.191], [4.847, 3.533, 10.707], [3.79, 0.089, 5.562], [5.512, 3.661, 12.188], [8.681, 3.822, 6.23], [6.807, 9.943, 8.548], [9.989, 10.049, 9.798], [3.461, 9.425, 12.407], [4.597, 8.189, 6.009], [6.177, 4.528, 7.947], [0.676, 4.201, 8.574], [3.972, 2.305, 10.133], [8.748, 3.639, 7.849], [8.982, 10.395, 5.342], [0.303, 5.924, 12.01], [6.735, 5.942, 10.136], [1.889, 9.407, 6.91], [8.011, 6.479, 7.833], [9.748, 2.21, 9.771], [7.686, 0.754, 9.01], [2.138, 4.155, 9.21], [4.516, 2.015, 8.613], [6.853, 2.827, 12.279], [9.978, 0.842, 7.558], [9.97, 1.032, 5.942], [5.452, 10.163, 7.658], [8.366, 7.775, 5.519], [2.411, 2.755, 9.971], [2.732, 6.909, 7.215], [0.944, 8.853, 11.658], [0.962, 0.732, 5.334], [1.605, 8.512, 14.111], [3.895, 1.109, 11.187], [2.242, 8.427, 12.654], [9.45, 2.54, 5.582], [2.49, 1.681, 7.072], [5.935, 10.327, 11.84], [7.912, 9.303, 5.86], [6.953, 9.126, 11.447], [6.74, 8.989, 9.834], [9.066, 6.73, 6.574], [6.726, 6.285, 11.706], [4.341, 6.862, 6.87], [4.889, 5.607, 5.965], [4.44, 0.184, 12.39], [9.337, 5.275, 5.892], [9.732, 3.692, 9.112], [8.297, 9.58, 12.16], [0.046, 7.358, 6.904], [2.28, 5.3, 10.342], [9.27, 4.784, 10.19], [7.828, 9.237, 7.494], [9.173, 9.544, 22.096], [9.018, 7.636, 17.735], [6.617, 8.492, 17.894], [-0.214, 0.794, 21.817], [6.504, 7.794, 23.187], [5.353, 2.544, 23.626], [3.914, 2.542, 22.107], [2.545, 9.536, 23.569], [3.961, 4.212, 18.01], [0.101, 6.045, 23.632], [1.371, 1.653, 18.116], [5.354, 6.048, 23.626], [6.468, 3.831, 17.675], [4.851, 0.797, 13.807], [6.505, 4.295, 23.192], [2.544, 6.039, 23.58], [8.568, 9.554, 19.941], [-0.214, 4.293, 21.82], [9.17, 2.545, 22.099], [7.761, 7.742, 19.378], [2.508, 0.793, 21.622], [5.034, 4.292, 21.811], [2.545, 2.535, 23.585], [8.865, 1.148, 17.849], [9.172, 6.045, 22.095], [9.045, 6.095, 19.884], [0.101, 2.542, 23.636], [9.143, 7.919, 14.703], [5.039, 4.583, 15.556], [3.717, 2.565, 19.974], [10.112, 5.454, 16.039], [1.978, 0.838, 16.453], [10.258, 6.033, 17.904], [2.409, 2.432, 15.298], [3.939, 5.474, 14.222], [5.035, 7.791, 21.801], [3.916, 6.04, 22.106], [2.511, 7.78, 21.621], [7.792, 2.548, 23.564], [2.848, 7.687, 19.344], [3.837, 9.342, 19.713], [1.34, 7.262, 18.123], [1.253, 7.79, 23.206], [1.252, 4.289, 23.212], [7.761, 4.294, 21.608], [9.955, 2.846, 16.126], [2.695, 4.205, 19.494], [7.761, 0.798, 21.607], [6.502, 0.795, 23.19], [6.469, 6.053, 19.195], [7.852, 8.052, 16.123], [7.792, 9.545, 23.557], [10.208, 2.691, 18.214], [4.244, 7.312, 14.785], [7.785, 0.904, 19.544], [2.509, 4.282, 21.628], [0.102, 9.542, 23.634], [3.918, 9.541, 22.098], [8.892, 4.359, 17.996], [1.254, 0.79, 23.208], [9.258, 0.985, 13.791], [-0.211, 7.795, 21.812], [7.551, 4.397, 19.508], [5.354, 9.544, 23.62], [7.793, 6.048, 23.559], [6.07, 0.604, 18.664], [7.763, 7.792, 21.605], [3.524, 5.961, 20.01], [9.143, 2.57, 19.964], [5.032, 0.794, 21.805], [8.901, 1.031, 15.787], [5.109, 2.465, 18.532], [4.223, 1.337, 17.033], [2.156, 4.602, 13.093], [7.924, 4.267, 16.056], [7.2, 2.304, 15.212], [0.247, 10.562, 15.715], [6.281, 7.777, 12.035], [2.701, 7.675, 15.954], [0.897, 4.383, 18.664], [4.788, 9.654, 17.8], [7.007, 6.222, 16.152], [4.012, 7.379, 17.685], [7.232, 1.044, 13.307], [7.57, 10.018, 15.531], [10.055, 9.436, 13.739], [6.567, 2.67, 19.937], [4.713, 2.438, 15.218], [2.421, 5.62, 15.531], [1.048, 4.118, 15.03], [2.905, 9.581, 16.625], [5.329, 5.715, 17.36]]}, "run_times": ["melt and quench of 2 cells with the learned potential PET-MAD, 64 runs (164 atoms): 2,024 to 5,140 s each on 4 vCPUs (AMD EPYC, Intel Xeon).", "r²SCAN relaxation, 128 runs (164 atoms): 130 to 1,020 s each on 16 vCPUs (AMD EPYC, Intel Xeon).", "HSE06 single point, 4 runs (164 atoms): 425 to 596 s each on 16 vCPUs (AMD EPYC)."]}